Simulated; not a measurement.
{"formula": "K2Cr2TiSe6", "space_group": "C2/m", "property": "magnetic ground state among collinear orders", "method": {"name": "r²SCAN+rVV10", "program": "dft", "known_error": "On insulators without a U in our tests, it told rightly whether a magnet has a net moment or is an antiferromagnet in 124 of 135, missed measured ordered moments by 0.4 μB on average, and gave an order to 9 of 22 that really have none. Its competing phases and elements may have used any of our builds. Put on one zero, their energies agreed within 0.13 meV per atom in nine of ten, but about one magnetic run in fifty ended in another state."}, "notes": ["The moments are spins alone, and a site's is that within a sphere whose radius is about 0.4 of its atom's shortest bond.", "A label such as Se1 counts that element's sites, in the structure's order.", "Without a U, the gap in r²SCAN+rVV10 of a compound with moments on an open d shell can be several times too narrow."], "caution": "Some of these results are doubtful; see the notes after them.", "structure": {"cell": {"a": 6.385, "b": 11.07, "c": 7.956, "beta": 105.38}, "sites": [["K", "4g", 0, 0.1654, 0], ["Cr", "4h", 0, 0.3323, 0.5], ["Ti", "2c", 0, 0, 0.5], ["Se", "4i", 0.2771, 0, 0.3154], ["Se", "8j", 0.2302, 0.1665, 0.6847]], "relaxed_in": "r²SCAN+rVV10", "starting_structure": "a calculated one from the Alexandria database"}, "values": {"magnetic_order": "ferromagnetic", "kind_of_order_is_decided_in_this_method": false, "net_moment_μB_per_formula_unit": 6.0, "magnetisation_T": 0.26, "site_moments_μB": {"Cr": 2.9, "Ti": 0.08, "Se1": -0.06, "Se2": -0.06}, "list_of_orders": [{"order": "parallel spins", "energy_meV_per_magnetic_atom": 0}, {"order": "spins opposed in none of the Cr–Cr pairs at 3.68 Å, none at 3.71 Å and all at 7.96 Å", "energy_meV_per_magnetic_atom": 0.0}, {"order": "spins opposed in half of the Cr–Cr pairs at 3.68 Å, none at 3.71 Å and all at 7.96 Å", "energy_meV_per_magnetic_atom": 5.5}, {"order": "spins opposed in half of the Cr–Cr pairs at 3.68 Å, none at 3.71 Å and none at 7.96 Å", "energy_meV_per_magnetic_atom": 5.5}, {"order": "spins opposed in all of the Cr–Cr pairs at 3.68 Å, all at 3.71 Å and none at 7.96 Å", "energy_meV_per_magnetic_atom": 23}]}, "ground_state": {"method": "r²SCAN+rVV10", "program": "dft", "energy_above_hull_meV_per_atom": 0}, "notes_on_the_results": {"notes": ["By their coarse meshes of k-points, the list's energies can be several meV off.", "The magnetic order is undecided, since the lowest states are too close to rank with confidence. One of them has opposed spins and no net moment, and the values are for another.", "This is the lowest state found from 14 collinear starts. The list's distances and energies, per Cr, are from rougher runs with fewer k-points, on the structure relaxed from parallel spins. With the full k-points, and relaxed only where that promised a gain, the best other state lies within 0.1 meV per Cr of it. The list leaves out further states, from +6.1 up."]}}